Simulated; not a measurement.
{"film": "amorphous In–Ga–Zn oxide (In:Ga:Zn = 2:1:1)", "defect": "an oxygen vacancy", "method": "Plane-wave PAW DFT in VASP 6.6.1, with the potentials In_d, Ga_d_GW, Zn, O and H, at 450 eV, in a periodic amorphous cell of about 72 metal atoms, made self-consistent at the one k-point (¼, ¼, ¼). Each run begins with a rough one in PBEsol, which in a charged cell gives a BRMIX warning, as it starts from neutral atoms. Every run is a single point at a structure that r²SCAN relaxed in our DFT code, in a cell that a learned potential had quenched. A defect's structure is a minimum from a search about one site. It needn't be the lowest there, nor its charge the stable one. The cell has one defect for about 100 O, and a uniform background cancels any charge. Its O are matched to the perfect film's by the least movement, which also names any vacant site, and a distance from the defect is from the nearest of that site and its H. The O K edge is the absorption of X-rays by one O's 1s electron, in the dipole approximation, as the mean of three polarisations. The cell is made self-consistent, without spin, with a whole 1s electron or half of one taken from that O and from the cell, in the meta-GGA r²SCAN or LAK. With that density held, the empty levels are found at four special k-points. A line's energy is its level, plus the cost in total energy of the whole hole in the same functional, plus one constant for each method, which puts crystalline ZnO's highest peak at 537.6 eV, the median of seven published spectra, which span 1.1 eV. Lines are Gaussians, 1 eV wide at half height, and there are no vibrations or excitations of a second electron. Everything is for 528 to 548 eV. The edge is where the cross-section first reaches 0.25 Mb, the mean energy is weighted by it, and a peak is a maximum that stands out by 3% of the highest. An initial-state shift is the depth of r²SCAN's 1s level with no hole, less the mean in the perfect cell. For that, the levels of the half of the atoms that lie furthest from the defect are aligned with the perfect cell's. The O is the hydroxyl's, or at a vacancy the one within 4 Å whose level the vacancy changes most, up or down. It's compared with the O at the same site of the perfect film. A film's spectrum would be the mean over all its O. The initial-state shifts aren't corrected for the charged defect's periodic images or background. In, Ga and Zn count as bonded to O within 2.65, 2.35 and 2.5 Å, and to H within 2.45, 2.2 and 2.25, and H to O within 1.3.", "film's_making": "The film is modelled by 8 cubic, periodic and stoichiometric cells of 171 atoms, with no surface and no hydrogen of their own. A learned potential cooled each from a melt, at 10 K/ps from 1,900 to 700 K, at no pressure. r²SCAN relaxed the cells to zero pressure, though a cube keeps a shear stress of about 1 GPa, and aged them: it put a vacancy (neutral, and +2) or a proton at each O, or a hydride beside each metal atom, relaxed, undid that and relaxed again, and kept any form that was over 0.04 eV lower with no O–O or metal–metal bond. A wider search can still find lower ones. A sputtered or ALD film isn't made so, and its structure may differ.", "known_errors": "At three sites in r²SCAN with a whole hole, a 3×3×3 mesh in place of the four k-points changed the cross-section by 1% on average, and moved the edge and peaks by at most 0.1 eV, though a faint peak can come or go. No larger cell was tried, and no second code has repeated a spectrum.", "lab_check": "Six measured peaks of crystalline β-Ga₂O₃, In₂O₃ and Mg(OH)₂ were compared with our nearest ones. On the scale that we had fixed beforehand, from the highest peaks of ZnO and MgO, r²SCAN's with a whole hole were 1.0 eV off on average, or 30% of the peaks' spacing, which misses our bar of 15%. That matched different peaks of MgO, so after seeing the spectra we set the scale here on ZnO alone. On it the miss is 0.5 eV (15%) with a whole hole in either functional, which is no fresh test. Half a hole does as well on the oxides, but gives no separate first peak in the hydroxide. The heights weren't checked, and we found no measured spectrum of a film like these or of a defect.", "series": "O K edges: oxygen vacancies in amorphous In–Ga–Zn oxide (In:Ga:Zn = 2:1:1)", "cell": {"name": "cell 4, site 151", "atoms_with_no_defect": "In36 Ga18 Zn18 O99", "side_Å": 13.0, "film's_density_g/cm³": 6.1}, "charge": "+2", "metals_about_the_vacant_site_in_the_perfect_film": "Ga2Zn", "atoms_within_4_Å_of_the_defect_or_described_below,_by_their_numbers_in_this_cell,_xyz_in_Å": "the vacant site: 0.00 0.00 0.00; Zn 58: -1.45 0.42 -1.32; O 161: -0.66 -1.39 -1.47; O 160: 2.20 -0.31 -0.17; Ga 47: 1.74 1.18 0.79; Ga 39: 1.23 -1.57 -1.20; Ga 40: -0.52 -1.69 1.77; O 145: 0.60 -2.48 0.48; O 73: -1.05 -0.07 2.47; O 112: -1.10 2.33 -0.90; O 139: 0.47 2.39 1.45; O 150: -2.88 0.19 0.10; Ga 51: -2.62 0.79 1.87; O 102: 1.32 -0.77 -3.04; O 154: 2.26 2.55 -0.45; O 153: 2.21 0.71 2.54; O 95: -2.04 -2.56 1.23; Zn 69: 0.61 3.07 -1.56; Zn 64: -3.31 -1.67 -0.37; O 156: -1.80 0.49 -3.31; Ga 37: -1.17 3.62 0.79; O 119: -2.29 2.57 1.81; In 6: -0.72 -1.44 -3.63", "O": "atom 145", "is": "the most changed O within 4 Å", "neighbours_(and_how_many_O_each_metal_has)": "Ga at 1.88 Å (4 O), Ga at 2.02 Å (5 O), In at 2.15 Å (6 O), In at 2.40 Å (6 O)", "from_the_defect_Å": 2.6, "in_the_perfect_film": "Ga at 1.89 Å (5 O), Ga at 1.94 Å (5 O), In at 2.05 Å (6 O)", "moved_from_there_Å": 0.65, "initial-state_shift_in_r²SCAN_eV": 0.59, "of_which_the_change_from_the_perfect_film_eV": 0.86, "absorption_in_the_perfect_film": {"cross-section_in_Mb_at_every_0.5_eV_from_528_eV": {"r²SCAN, whole hole": "0.00 0.00 0.00 0.00 0.00 0.01 0.04 0.10 0.20 0.38 0.63 0.83 0.88 0.84 0.82 0.80 0.71 0.63 0.55 0.49 0.47 0.47 0.53 0.74 0.90 0.87 0.80 0.74 0.72 0.63 0.46 0.38 0.40 0.43 0.46 0.47 0.44 0.43 0.42 0.40 0.37", "r²SCAN, half a hole": "0.00 0.00 0.00 0.00 0.01 0.04 0.08 0.14 0.23 0.37 0.55 0.73 0.90 0.96 0.87 0.86 0.84 0.72 0.60 0.55 0.51 0.50 0.62 0.80 0.89 0.96 0.96 0.97 0.99 0.78 0.58 0.52 0.51 0.53 0.56 0.55 0.53 0.52 0.50 0.48 0.45", "LAK, whole hole": "0.00 0.00 0.00 0.00 0.00 0.01 0.05 0.10 0.21 0.39 0.63 0.80 0.83 0.80 0.81 0.79 0.69 0.61 0.54 0.47 0.44 0.44 0.49 0.67 0.84 0.83 0.78 0.72 0.69 0.63 0.48 0.39 0.39 0.42 0.45 0.46 0.44 0.42 0.41 0.39 0.37"}, "peaks_in_eV_(and_Mb)": {"r²SCAN, whole hole": "533.9 (0.88), 540.1 (0.90), 545.4 (0.47)", "r²SCAN, half a hole": "534.3 (0.97), 541.8 (1.00), 545.1 (0.57)", "LAK, whole hole": "533.8 (0.83), 540.2 (0.85), 545.3 (0.46)"}, "edge_eV": {"r²SCAN, whole hole": 532.16, "r²SCAN, half a hole": 532.1, "LAK, whole hole": 532.15}, "mean_energy_eV": {"r²SCAN, whole hole": 539.26, "r²SCAN, half a hole": 539.54, "LAK, whole hole": 539.27}}, "absorption_with_the_defect": {"cross-section_in_Mb_at_every_0.5_eV_from_528_eV": {"r²SCAN, whole hole": "0.00 0.00 0.00 0.00 0.00 0.01 0.04 0.12 0.30 0.58 0.85 0.99 0.98 0.89 0.74 0.68 0.62 0.54 0.57 0.60 0.58 0.54 0.53 0.62 0.72 0.79 0.79 0.72 0.62 0.52 0.50 0.47 0.41 0.36 0.35 0.36 0.39 0.42 0.40 0.37 0.35", "r²SCAN, half a hole": "0.00 0.00 0.00 0.00 0.00 0.02 0.07 0.16 0.31 0.52 0.78 1.00 1.08 1.05 0.93 0.80 0.67 0.65 0.67 0.66 0.63 0.59 0.61 0.69 0.77 0.87 0.97 0.97 0.83 0.71 0.65 0.56 0.48 0.44 0.44 0.46 0.49 0.48 0.47 0.44 0.40", "LAK, whole hole": "0.00 0.00 0.00 0.00 0.00 0.01 0.06 0.15 0.35 0.60 0.82 0.92 0.91 0.84 0.74 0.69 0.62 0.52 0.53 0.57 0.55 0.51 0.50 0.57 0.68 0.75 0.76 0.71 0.62 0.52 0.48 0.46 0.40 0.36 0.36 0.36 0.39 0.42 0.39 0.36 0.34"}, "peaks_in_eV_(and_Mb)": {"r²SCAN, whole hole": "533.6 (1.00), 537.5 (0.60), 540.7 (0.80), 546.5 (0.42)", "r²SCAN, half a hole": "534.1 (1.08), 541.2 (0.99), 546.2 (0.49)", "LAK, whole hole": "533.6 (0.93), 537.5 (0.57), 540.7 (0.76), 546.5 (0.42)"}, "edge_eV": {"r²SCAN, whole hole": 531.89, "r²SCAN, half a hole": 531.83, "LAK, whole hole": 531.78}, "mean_energy_eV": {"r²SCAN, whole hole": 538.89, "r²SCAN, half a hole": 539.12, "LAK, whole hole": 538.87}}, "change_from_the_perfect_film_eV": {"edge": {"r²SCAN, whole hole": -0.27, "r²SCAN, half a hole": -0.27, "LAK, whole hole": -0.37}, "mean energy": {"r²SCAN, whole hole": -0.37, "r²SCAN, half a hole": -0.43, "LAK, whole hole": -0.4}}, "run_times": ["r²SCAN ground state, with core levels and field gradients, in VASP, 2 runs (170 to 171 atoms): 690 to 772 s each on 16 vCPUs (AMD EPYC).", "r²SCAN single point with a core hole, and its absorption at that density, in VASP, 2 runs (170 to 171 atoms): 2,087 to 2,836 s each on 16 vCPUs (AMD EPYC, Intel Xeon).", "r²SCAN single point with half a core hole, and its absorption at that density, in VASP, 2 runs (170 to 171 atoms): 1,993 to 2,169 s each on 16 vCPUs (AMD EPYC).", "LAK single point with a core hole, and its absorption at that density, in VASP, 2 runs (170 to 171 atoms): 2,272 to 2,488 s each on 16 vCPUs (AMD EPYC).", "LAK ground state, with core levels and field gradients, in VASP, 2 runs (170 to 171 atoms): 632 to 856 s each on 16 vCPUs (AMD EPYC)."]}